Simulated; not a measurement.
{"series": "H that takes the H off one passivated site (at H101, a dangling bond on Si, backed by two O and one Ge) in a stack of SiO₂ on Ge(001), by that H", "what_changes": "that H", "about": "These values are gathered from the members' own records, and the series may have further members that aren't given here. A pair of members is compared in the methods that have both. The methods disagree on it if two put it in opposite orders, each by more than any stated margin, and it's otherwise too close to tell if one is within that margin. Signs are counted likewise. A percentage is null where the mean size is within the margin. Agreement between methods doesn't show that they're right.", "quantities": [{"quantity": "the barrier from the start, in eV", "methods_and_checks": ["Plane-wave PAW DFT, with waves that fade out about a cutoff of 510 eV and end at 561, the one k-point (¼, ¼, ¼) and 0.01 eV of Gaussian smearing. A learned potential proposed each route, and r²SCAN and HSE06 each relaxed its ends and its elastic band, unless a member's note says otherwise. The other hybrids are single points on HSE06's path, and the other functionals on r²SCAN's. Each member has its own lowest route, so the partner atoms can differ, as well as what the series changes. A route has a start and an end. Each is this route's own local minimum, with the reactants or the products side by side, and their lowest form can lie well under it. A site alone was relaxed once from the clean stack's structure, with no search for lower forms. Against 10 measured activation energies of H₂'s reaction with dangling bonds and of the H's loss, with zero-point terms, HSE06 was 0.35 eV off on average (16% of their size). That missed our marks, but beat predicting no change between like cases. The others' mean misses were: HISS 0.36 eV (17%), r²SCAN 0.39 eV (18%). At the Si and Ge of a channel, its barriers counted from H₂ in the gas were on average 0.33 eV too low (21%), and its energies to free an H atom 0.48 eV too high (18%). Some of the measured barriers count from H₂ dissolved in the oxide, which could move that first error by 0.1 eV (6%) either way. Those are all in Si, SiGe, SiC or SiO₂, and no other material's, passivant's or step's energy was checked. "], "members": [{"member": "H in a bond of the channel, with the charge +1", "note": "The step is Si–H + H in a bond of the channel → bare Si + H₂, in a cell of charge +1. In HSE06 and r²SCAN the step between the relaxed ends differs from its name, as Si100–O184 also forms. In HSE06 the path passes a well of at least 0.60 eV, so it is more than one step, and only one of its tops was climbed. In r²SCAN the path passes a well of at least 0.24 eV, so it is more than one step, and only one of its tops was climbed.", "HSE06": 1.91, "HISS": 2.19, "r²SCAN": 1.8}, {"member": "a proton on an anion", "note": "The step is Si–H + H on an anion → bare Si + H₂, in a cell of charge +1. In HSE06 and r²SCAN the step between the relaxed ends differs from its name, as Si100–O184 also forms. In r²SCAN another route's start, with the reactants placed otherwise, lies 0.49 eV under this one's, so the barrier from there is that much higher.", "HSE06": 0.65, "HISS": 0.83, "r²SCAN": 0.51}], "agreement": {"margin": 0.05, "all methods": {"on_each_member's_sign": {"agree": 2, "disagree": 0}, "on_each_pair's_order": {"agree": 1, "disagree": 0}}, "HISS against HSE06": {"on_each_member's_sign": {"agree": 2, "disagree": 0}, "on_each_pair's_order": {"agree": 1, "disagree": 0}, "mean_difference": 0.23, "mean_absolute_difference_as_percent_of_the_mean_size": 18.0, "mean_absolute_difference_in_changes_between_members_as_percent_of_their_mean_size": 7.9}, "r²SCAN against HSE06": {"on_each_member's_sign": {"agree": 2, "disagree": 0}, "on_each_pair's_order": {"agree": 1, "disagree": 0}, "mean_difference": -0.125, "mean_absolute_difference_as_percent_of_the_mean_size": 9.8, "mean_absolute_difference_in_changes_between_members_as_percent_of_their_mean_size": 2.4}}}, {"quantity": "the reverse barrier, in eV", "methods_and_checks": ["Plane-wave PAW DFT, with waves that fade out about a cutoff of 510 eV and end at 561, the one k-point (¼, ¼, ¼) and 0.01 eV of Gaussian smearing. A learned potential proposed each route, and r²SCAN and HSE06 each relaxed its ends and its elastic band, unless a member's note says otherwise. The other hybrids are single points on HSE06's path, and the other functionals on r²SCAN's. Each member has its own lowest route, so the partner atoms can differ, as well as what the series changes. A route has a start and an end. Each is this route's own local minimum, with the reactants or the products side by side, and their lowest form can lie well under it. A site alone was relaxed once from the clean stack's structure, with no search for lower forms. Against 10 measured activation energies of H₂'s reaction with dangling bonds and of the H's loss, with zero-point terms, HSE06 was 0.35 eV off on average (16% of their size). That missed our marks, but beat predicting no change between like cases. The others' mean misses were: HISS 0.36 eV (17%), r²SCAN 0.39 eV (18%). At the Si and Ge of a channel, its barriers counted from H₂ in the gas were on average 0.33 eV too low (21%), and its energies to free an H atom 0.48 eV too high (18%). Some of the measured barriers count from H₂ dissolved in the oxide, which could move that first error by 0.1 eV (6%) either way. Those are all in Si, SiGe, SiC or SiO₂, and no other material's, passivant's or step's energy was checked. "], "members": [{"member": "H in a bond of the channel, with the charge +1", "note": "The step is Si–H + H in a bond of the channel → bare Si + H₂, in a cell of charge +1. In HSE06 and r²SCAN the step between the relaxed ends differs from its name, as Si100–O184 also forms. In HSE06 the path passes a well of at least 0.60 eV, so it is more than one step, and only one of its tops was climbed. In r²SCAN the path passes a well of at least 0.24 eV, so it is more than one step, and only one of its tops was climbed.", "HSE06": 2.33, "HISS": 2.5, "r²SCAN": 2.25}, {"member": "a proton on an anion", "note": "The step is Si–H + H on an anion → bare Si + H₂, in a cell of charge +1. In HSE06 and r²SCAN the step between the relaxed ends differs from its name, as Si100–O184 also forms. In r²SCAN another route's start, with the reactants placed otherwise, lies 0.49 eV under this one's, so the barrier from there is that much higher.", "HSE06": 1.24, "HISS": 1.31, "r²SCAN": 1.24}], "agreement": {"margin": 0.05, "all methods": {"on_each_member's_sign": {"agree": 2, "disagree": 0}, "on_each_pair's_order": {"agree": 1, "disagree": 0}}, "HISS against HSE06": {"on_each_member's_sign": {"agree": 2, "disagree": 0}, "on_each_pair's_order": {"agree": 1, "disagree": 0}, "mean_difference": 0.12, "mean_absolute_difference_as_percent_of_the_mean_size": 6.7, "mean_absolute_difference_in_changes_between_members_as_percent_of_their_mean_size": 9.2}, "r²SCAN against HSE06": {"on_each_member's_sign": {"agree": 2, "disagree": 0}, "on_each_pair's_order": {"agree": 1, "disagree": 0}, "mean_difference": -0.04, "mean_absolute_difference_as_percent_of_the_mean_size": 2.2, "mean_absolute_difference_in_changes_between_members_as_percent_of_their_mean_size": 7.3}}}, {"quantity": "the reaction energy, in eV", "methods_and_checks": ["Plane-wave PAW DFT, with waves that fade out about a cutoff of 510 eV and end at 561, the one k-point (¼, ¼, ¼) and 0.01 eV of Gaussian smearing. A learned potential proposed each route, and r²SCAN and HSE06 each relaxed its ends and its elastic band, unless a member's note says otherwise. The other hybrids are single points on HSE06's path, and the other functionals on r²SCAN's. Each member has its own lowest route, so the partner atoms can differ, as well as what the series changes. A route has a start and an end. Each is this route's own local minimum, with the reactants or the products side by side, and their lowest form can lie well under it. A site alone was relaxed once from the clean stack's structure, with no search for lower forms. Against 10 measured activation energies of H₂'s reaction with dangling bonds and of the H's loss, with zero-point terms, HSE06 was 0.35 eV off on average (16% of their size). That missed our marks, but beat predicting no change between like cases. The others' mean misses were: HISS 0.36 eV (17%), r²SCAN 0.39 eV (18%). At the Si and Ge of a channel, its barriers counted from H₂ in the gas were on average 0.33 eV too low (21%), and its energies to free an H atom 0.48 eV too high (18%). Some of the measured barriers count from H₂ dissolved in the oxide, which could move that first error by 0.1 eV (6%) either way. Those are all in Si, SiGe, SiC or SiO₂, and no other material's, passivant's or step's energy was checked. "], "members": [{"member": "H in a bond of the channel, with the charge +1", "note": "The step is Si–H + H in a bond of the channel → bare Si + H₂, in a cell of charge +1. In HSE06 and r²SCAN the step between the relaxed ends differs from its name, as Si100–O184 also forms. In HSE06 the path passes a well of at least 0.60 eV, so it is more than one step, and only one of its tops was climbed. In r²SCAN the path passes a well of at least 0.24 eV, so it is more than one step, and only one of its tops was climbed.", "HSE06": -0.42, "HISS": -0.31, "r²SCAN": -0.45}, {"member": "a proton on an anion", "note": "The step is Si–H + H on an anion → bare Si + H₂, in a cell of charge +1. In HSE06 and r²SCAN the step between the relaxed ends differs from its name, as Si100–O184 also forms. In r²SCAN another route's start, with the reactants placed otherwise, lies 0.49 eV under this one's, so the barrier from there is that much higher.", "HSE06": -0.59, "HISS": -0.48, "r²SCAN": -0.73}], "agreement": {"margin": 0.05, "all methods": {"on_each_member's_sign": {"agree": 2, "disagree": 0}, "on_each_pair's_order": {"agree": 1, "disagree": 0}}, "HISS against HSE06": {"on_each_member's_sign": {"agree": 2, "disagree": 0}, "on_each_pair's_order": {"agree": 1, "disagree": 0}, "mean_difference": 0.11, "mean_absolute_difference_as_percent_of_the_mean_size": 21.8, "mean_absolute_difference_in_changes_between_members_as_percent_of_their_mean_size": 0.0}, "r²SCAN against HSE06": {"on_each_member's_sign": {"agree": 2, "disagree": 0}, "on_each_pair's_order": {"agree": 1, "disagree": 0}, "mean_difference": -0.085, "mean_absolute_difference_as_percent_of_the_mean_size": 16.8, "mean_absolute_difference_in_changes_between_members_as_percent_of_their_mean_size": 64.7}}}]}